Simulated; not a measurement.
{"formula": "La2Zn2N3", "space_group": "C2/m", "property": "relaxed structure and formation energy", "method": {"name": "r²SCAN", "program": "dft", "known_error": "On compounds other than oxides and halides in our tests, it missed measured formation enthalpies by 0.06 eV per atom and volumes by 1.6% on average. Its competing phases and elements may have used one too. Put on one zero, their energies agreed within 0.13 meV per atom in nine of ten, but about one magnetic run in fifty ended in another state."}, "notes": ["A learned potential took the relaxation's first steps, and DFT finished it. No distortion of lower symmetry was looked for, except any that an order of spins or orbitals brings, so the crystal may be unstable against one.", "The hull is built from a list of measured and predicted phases of these elements, in the same method. Most of those were relaxed by a learned potential and then loosely by DFT, which in a few left the potential's cell as it was.", "The states at the Fermi level are averaged over about 0.1 eV.", "A label such as N1 counts that element's sites, in the structure's order.", "The formation energy is relative to double hcp La, hcp Zn and N₂ molecules.", "Our list of phases has no other structure of this formula, so none was compared."], "values": {"formation_energy_eV_per_atom": -0.95, "energy_above_hull_meV_per_atom": 0, "cohesive_energy_eV_per_atom": 4.55, "band_gap_eV": 0.0, "states_at_fermi_level_per_eV_per_atom": 0.15, "unenhanced_sommerfeld_coefficient_mJ_per_K2_per_mol_of_atoms": 0.35, "density_g_per_cm3": 7.01, "volume_Å3_per_atom": 15.25, "magnetic_order": "none", "dimensions_of_bonding": 3, "is_polar": false, "nearest_neighbours_Å": {"Zn–N": 1.99, "La–N": 2.57}, "neighbours": {"La": "6 N at 2.57 to 2.69 Å, 7 Zn at 3.05 to 3.36 Å and 7 La at 3.53 to 3.93 Å [LaN₆ octahedron, angles 78 to 114°]", "Zn": "3 N (1 at 1.99 and 2 at 2.12 Å), 1 Zn at 2.63 Å and 7 La at 3.05 to 3.36 Å", "N1": "2 Zn at 1.99 Å (180° apart) and 4 La at 2.60 Å", "N2": "2 Zn at 2.12 Å (113° apart) and 4 La (2 at 2.57, 1 at 2.64 and 1 at 2.69 Å)"}, "lowest_mixture_of_other_formulas": [{"formula": "LaN2", "space_group": "C2/c", "share_of_atoms": 0.494, "formation_energy_eV_per_atom": -1.047, "structure_is_from": "OQMD"}, {"formula": "LaZn13", "space_group": "Fm-3c", "share_of_atoms": 0.308, "formation_energy_eV_per_atom": -0.249, "structure_is_from": "the Materials Project"}, {"formula": "LaN", "space_group": "I4mm", "share_of_atoms": 0.198, "formation_energy_eV_per_atom": -1.531, "structure_is_from": "our own calculations"}], "energy_above_that_mixture_meV_per_atom": -53}, "structure": {"cell": {"a": 11.689, "b": 3.525, "c": 5.268, "beta": 100.49}, "sites": [["La", "4i", 0.3487, 0, 0.7854], ["Zn", "4i", 0.0839, 0, 0.7035], ["N", "2a", 0, 0, 0], ["N", "4i", 0.3141, 0, 0.2758]], "relaxed_in": "r²SCAN", "before_relaxation": {"source": "a calculated one from the Alexandria database", "space_group": "C2/m", "cell": {"a": 11.774, "b": 3.548, "c": 5.282, "beta": 100.75}, "sites": [["La", "4i", 0.3478, 0, 0.7868], ["Zn", "4i", 0.0842, 0, 0.702], ["N", "2a", 0, 0, 0], ["N", "4i", 0.3115, 0, 0.2754]]}}, "notes_on_the_results": {"notes": ["Through its 6 N, La shares edges with 7 La and 3 Zn, and corners with 4 La (La–N–La 163 to 180°) and 6 Zn. Through its 3 N, Zn shares edges with 3 La, and corners with 6 La and 3 Zn (Zn–N–Zn 113 to 180°).", "The LaN in the mixture lies 12 meV per atom below a measured form, which is in space group Fm-3m (COD 1537959).", "The relaxed crystal is itself among the listed phases, one from Alexandria.", "No lower state came from starting with parallel spins."]}, "run_times": {"relaxation_and_ground_state": ["The learned potential PET-MAD, first guess at the structure, which DFT may not use (7 atoms): 9 s on 4 vCPUs (AMD EPYC).", "r²SCAN single point, 4 runs (7 atoms): from 5 s (288 k-points, light settings) to 18 s (288 k-points, spin-polarised, light settings) on 4 vCPUs (AMD EPYC), summing to 45 s.", "r²SCAN single point (7 atoms, 960 k-points): 18 s on 16 vCPUs (Intel Xeon).", "r²SCAN relaxation (7 atoms, 392 k-points, 6 steps): 14 s on 4 vCPUs (AMD EPYC).", "r²SCAN single point with band energies (7 atoms, 432 k-points, bands at 516 k-points): 21 s on 4 vCPUs (AMD EPYC).", "Together these used 11 vCPU-minutes."]}}